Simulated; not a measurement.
{"formula": "Zn4TeSe3", "space_group": "R3m", "property": "point defect", "of": {"defect": "Se vacancy", "site": ["Se", "3a", 0, 0, 0.5557]}, "method": {"name": "DD-RSH-CAM supercell at one k-point, with the atoms held where r²SCAN+rVV10 left them after a search in PBEsol, and corrected for its size", "program": "VASP 6.6.1, with our DFT code for the band gap and the permittivities, and pydefect 0.10.1 for the correction", "known_error": "Seven anion vacancies' levels were 0.2 eV from measured ones on average."}, "notes": ["Charges from +2 to −4 were calculated, in a supercell of 56 atoms whose images lie 10.8 Å apart. There, at one mean-value k-point, away from Γ, VASP relaxed 22 defect structures with PBEsol, and then, with r²SCAN+rVV10, the best at each charge that the defect held. A relaxation stops, often at its first step in the second functional, once it is predicted to gain under 4 meV more in the first or 8 meV in the second, and that gain is counted. One that runs out of steps may have up to 50 meV left. The size correction (after Kumagai and Oba) uses a static permittivity of 9.6 to 9.8 by axis. Of three sites it is on the one that is lowest at a charge of +2, by 0.05 and 0.10 eV in PBEsol. Its other charges were started only there, and on another site its levels may differ.", "Only the nearest neighbours are listed, so longer bonds may be left out.", "The remaining notes are on the crystal's structure and ground state.", "Without spin–orbit coupling, a narrow gap in r²SCAN+rVV10 of a compound of Sb, Te, Hg or Tl can be too wide as well as too narrow.", "With spin–orbit coupling a gap in r²SCAN+rVV10 is usually too narrow, so it needn't be nearer the real one than the gap without."], "caution": "Some of these results are doubtful; see the notes after them.", "structure": {"cell": {"a": 4.07, "c": 39.843}, "sites": [["Zn", "3a", 0, 0, 0], ["Zn", "3a", 0, 0, 0.2418], ["Zn", "3a", 0, 0, 0.4943], ["Zn", "3a", 0, 0, 0.7469], ["Te", "3a", 0, 0, 0.3077], ["Se", "3a", 0, 0, 0.061], ["Se", "3a", 0, 0, 0.5557], ["Se", "3a", 0, 0, 0.8083]], "relaxed_in": "r²SCAN+rVV10", "starting_structure": "a calculated one from the Alexandria database"}, "values": {"host_band_gap_eV": 2.0, "stable_charges": [2, 0, -2], "further_charges_may_be_stable": true, "transition_levels": [{"charges": "+2/0", "above_valence_band_eV": 0.83, "below_conduction_band_eV": 1.18}, {"charges": "0/-2", "above_valence_band_eV": 1.78, "below_conduction_band_eV": 0.22}]}, "ground_state": {"method": "r²SCAN+rVV10", "program": "our DFT code", "energy_above_hull_meV_per_atom": 23, "magnetic_order": "none"}, "notes_on_the_results": {"notes": ["VASP then ran DD-RSH-CAM on five of the defect's structures and on the perfect cell, with the atoms held. Those are the states that were stable in r²SCAN or might become so, and the hybrid hasn't tested any other charge. The valence-band top is the perfect cell's highest level, moved by r²SCAN's step from its k-point to the true top, and the gap of 2.0 eV is DD-RSH-CAM's by our DFT code. These values leave out spin–orbit coupling, which narrows the ground state's gap by 0.27 eV. DD-RSH-CAM's share of exact exchange falls from 100% at short range to 15% at long range, which is the inverse of the crystal's electronic permittivity, and is half way between at 0.4 Å.", "As the Fermi level rises through the gap, the defect's charge goes from +2 to 0, then −2. (+2/0) lies 0.83 eV above the valence-band top and 1.18 eV below the conduction-band bottom. It takes more than one electron at once (negative U), and there the charge +1 lies 0.40 eV higher. (0/−2) lies 1.78 eV above the valence-band top and 0.22 eV below the conduction-band bottom. It takes more than one electron at once (negative U), and there the charge −1 lies 0.15 eV higher.", "Counting from the valence-band top, the study from r²SCAN+rVV10's energies, in HSE06's gap of 1.5 eV, has (+2/0) at 0.45 eV; (0/−2) at 1.26 eV. That puts (+2/0) 1.07 eV and (0/−2) 0.25 eV below HSE06's conduction-band bottom.", "At a charge of +2, its 4 nearest Zn (at first 2.45 to 2.47 Å away) move about 0.65 Å outwards. At a charge of 0, its 4 nearest Zn (at first 2.45 to 2.47 Å away) move by up to 0.5 Å outwards and 0.7 Å inwards. At a charge of −2, one Zn atom nearby moves 1.0 Å towards the site, and then has 1 Zn at 2.45 Å, 1 Se at 2.60 Å and 1 Te at 2.76 Å, while 3 other Zn atoms move 0.6 to 0.9 Å.", "That near the conduction-band bottom, and at so high a charge, (0/−2) may not lie in the gap at all, given the error of the correction for the cell's size.", "The study in r²SCAN has these doubts, which the hybrid hasn't tested. With the Fermi level at the conduction-band bottom, Te on Se's site and a distant vacancy of Te together cost 0.9 eV less, so there this vacancy may turn into such a pair."]}, "run_times": {"this_property": ["Our DFT code, r²SCAN DFPT permittivity and Born charges with their ground state (8 atoms, 128 k-points, 432-point k-mesh for the density and further k-points of its own for the field's response): 2.4 min on 4 vCPUs (AMD EPYC).", "Our DFT code, RPA@r²SCAN dielectric matrix at one q-point with its ground state (8 atoms, 4 k-points, 795 empty bands, 150 eV screening cutoff): 13 s on 16 vCPUs (AMD EPYC).", "Our DFT code, DD-RSH-CAM single point (8 atoms, 100 k-points): 63 s on 16 vCPUs (AMD EPYC).", "Our DFT code, r²SCAN single point, 2 runs (8 atoms): 8 s (64 k-points) and 9 s (256 k-points) on 4 vCPUs.", "Our DFT code, r²SCAN single point with band energies, 3 runs (8 atoms): from 7 s (64 k-points, bands at 3 k-points) to 22 s (64 k-points, bands at 48 k-points) on 4 vCPUs, summing to 36 s.", "Our DFT code, HSE06 single point (8 atoms, 100 k-points): 50 s on 16 vCPUs (AMD EPYC).", "Our DFT code, r²SCAN DFPT Γ-point phonons, permittivity and Born charges with their ground state (8 atoms, 128 k-points, 432-point k-mesh for the density and further k-points of its own for the field's response): 63 s on 16 vCPUs (AMD EPYC).", "pydefect, finite-size charge corrections, 35 runs: 2 to 5 s each on 4 vCPUs, summing to 1.8 min.", "Its runs, timed or not, include those on the perfect crystal, and the semilocal search for the defect's structures."]}}